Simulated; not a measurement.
{"formula": "WMo2Se6", "space_group": "P3m1", "property": "refractive index and optical absorption", "method": {"name": "r²SCAN+rVV10 by independent particles, moved to HSE06's gap, without excitons, local fields, phonons or spin–orbit coupling", "program": "dft", "known_error": "In our tests on 54 crystals with direct gaps over 1.2 eV, it missed the refractive index measured below the gap by 3% on average, while Abbe numbers were about a quarter too high, and absorption near the edge was often only half the measured."}, "notes": ["Local fields would lower the index and the absorption most for light polarised perpendicular to its layers. In our tests on four layered semiconductors, that index less the one within the layers was 0.2 to 0.6 too high, so a large birefringence may be half the real one, and a small one many times too small or of the wrong sign. If p, d or f levels of W form a band edge, spin–orbit coupling mixes them, which can brighten a weak or forbidden transition, though not one that parity forbids, and can shrink the spread between polarisations.", "The onsets share the error of HSE06's gap. In our tests on 150 semiconductors to which it gave 1 to 4 eV, HSE06 missed the measured gap by 0.3 eV on average, and was up to about 1 eV too narrow in ionic ones."], "caution": "Some of these results are doubtful; see the notes after them.", "structure": {"cell": {"a": 3.303, "c": 20.275}, "sites": [["W", "1a", 0, 0, 0], ["Mo", "1a", 0, 0, 0.3535], ["Mo", "1b", "1/3", "2/3", 0.6765], ["Se", "1a", 0, 0, 0.5947], ["Se", "1a", 0, 0, 0.7583], ["Se", "1b", "1/3", "2/3", 0.0821], ["Se", "1b", "1/3", "2/3", 0.2718], ["Se", "1b", "1/3", "2/3", 0.4353], ["Se", "1b", "1/3", "2/3", 0.9179]], "relaxed_in": "r²SCAN+rVV10", "starting_structure": "a calculated one from the Alexandria database"}, "values": {"refractive_index_at_long_wavelengths": 3.49, "electronic_permittivity": 12.2, "refractive_index_at_589_nm": 4.22, "refractive_index_at_589_nm_by_polarisation": {"across c": 4.64, "along c": 3.26}, "birefringence_at_long_wavelengths": 0.747, "birefringence_at_589_nm": 1.387, "abbe_number": null, "onset_of_direct_absorption_at_1_per_μm_eV": 1.85, "onset_above_band_gap_eV": 0.36, "onset_of_direct_absorption_at_10_per_μm_eV": 2.0, "direct_absorption_at_589_nm_per_μm": 13, "efficiency_of_an_ideal_solar_cell_0.5_μm_thick_by_direct_absorption_percent": 21.1}, "ground_state": {"method": "r²SCAN+rVV10", "program": "dft", "energy_above_hull_meV_per_atom": 9, "magnetic_order": "none"}, "notes_on_the_results": {"notes": ["Every transition is moved up by 0.32 eV, which makes the least direct gap 1.69 eV, as in HSE06. The band gap in HSE06 is 1.49 eV, and without phonons nothing is absorbed between the two.", "The transition across r²SCAN+rVV10's least direct gap, at H, is weak: its Kane energy 2|p|²/m is 0.17 eV, as a mean over polarisations (0.25 across c and 0.00 along c). That is summed over the 2 transitions within about 0.03 eV of the lowest. The first transition at that point whose mean Kane energy is 1 eV or more lies 0.19 eV higher.", "Some polarisation reaches 1 per μm at 1.84 eV, and at 2.54 eV all of them do, a spread of 0.70 eV. By axis, it is first reached at 1.84 eV across c and 2.54 eV along c.", "Up to 9 eV, the mean ε₂, smoothed, has peaks of 17 at 3.3 eV and 14 at 5.0 eV.", "Light of 589 nm lies above the direct gap, so the index there is the real part of a complex one, which we haven't tested and which can change fast with the wavelength. The mean index rises by 0.4050 from 656 to 486 nm, for an Abbe number of 7.9, which doesn't count, since the crystal absorbs at or near those wavelengths.", "Sunlight (AM1.5G) offers 29.3 mA/cm² above the band gap of 1.49 eV, of which a film 500 nm thick on a mirror, with no reflection at its front, absorbs 19.4 by direct transitions. With only the radiative loss of a perfect absorber with that gap, a film's efficiency would be 21.1%.", "Spin–orbit coupling, which is left out, narrows the least direct gap by 0.32 eV, and may move the onsets by as much. A solar cell's efficiency could be far from this one.", "The remaining notes are on the crystal's structure and ground state.", "At its size, the gap in r²SCAN+rVV10 is typically 20 to 40% too narrow, by our tests, and can be under half the real one."]}, "run_times": {"this_property": ["HSE06 single point with band energies (9 atoms, 144 k-points, bands at 3 k-points): 68 s on 16 vCPUs (AMD EPYC).", "r²SCAN+rVV10 single point with independent-particle optics, 2 runs (9 atoms, 144 k-points): 41 s (1 k-point for the optics, 29 empty bands) and 6.2 min (52 empty bands) on 4 vCPUs (AMD EPYC).", "Together these used 46 vCPU-minutes."]}}